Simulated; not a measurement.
{"formula": "CuMg30ZnO32", "space_group": "P4/mmm", "property": "electric field gradients and quadrupole couplings", "method": {"name": "r²SCAN+U (U = 3 eV on Cu)", "program": "dft", "known_error": "In our tests on 74 crystals, none a known magnet or with a U, 83 quadrupole couplings lay typically 10% from the measured ones, but small ones can be far off, and in four salts with nearly degenerate d orbitals Fe's Mössbauer splittings were mostly 1.6 to 3 times too large."}, "notes": ["The gradients are for atoms at rest. Vzz is the tensor's principal value of largest size. A coupling is the size of eQVzz/h, for the isotope's tabulated quadrupole moment Q (Stone, IAEA, INDC(NDS)-0833, 2021). A site's number counts its element's sites in the structure's order.", "The gradients are those of the magnetic state, whose order, uneven filling of the orbitals or slight distortion can give a site a gradient or an asymmetry that the structure's symmetry forbids. Where it makes a site's atoms differ, the largest is given. An NQR line leaves out the hyperfine field of that order, which would split it.", "The remaining notes are on the crystal's structure and ground state.", "In our tests on ten oxides and oxychlorides of divalent Cu, the gap in r²SCAN with a U missed measured ones by 0.4 eV on average, and was from 1.0 too narrow to 0.4 too wide.", "r²SCAN+U can choose the wrong magnetic order, or give one to a crystal that really has none."], "caution": "Some of these results are doubtful; see the notes after them.", "values": {"sites": {"Cu": {"Vzz_1e21_V_per_m2": 25.6, "asymmetry": 0.0, "Vzz_axis": "along c (towards a neighbouring O)", "isotope": "63Cu", "quadrupole_coupling_size_MHz": 136, "highest_NQR_line_MHz": 68.0}, "Mg1": {"Vzz_1e21_V_per_m2": 0.054, "asymmetry": 0.0, "isotope": "25Mg", "quadrupole_coupling_size_MHz": 0.258, "highest_NQR_line_MHz": 0.077}, "Mg2": {"Vzz_1e21_V_per_m2": -0.21, "asymmetry": 0.0, "isotope": "25Mg", "quadrupole_coupling_size_MHz": 1.01, "highest_NQR_line_MHz": 0.303}, "Mg3": {"Vzz_1e21_V_per_m2": 0.41, "asymmetry": 0.99, "isotope": "25Mg", "quadrupole_coupling_size_MHz": 1.97, "highest_NQR_line_MHz": 0.523}, "Mg4": {"Vzz_1e21_V_per_m2": -0.77, "asymmetry": 0.04, "isotope": "25Mg", "quadrupole_coupling_size_MHz": 3.72, "highest_NQR_line_MHz": 1.12}, "Mg5": {"Vzz_1e21_V_per_m2": 0.146, "asymmetry": 0.07, "isotope": "25Mg", "quadrupole_coupling_size_MHz": 0.702, "highest_NQR_line_MHz": 0.21}, "Mg6": {"Vzz_1e21_V_per_m2": -0.191, "asymmetry": 0.11, "isotope": "25Mg", "quadrupole_coupling_size_MHz": 0.918, "highest_NQR_line_MHz": 0.275}, "Mg7": {"Vzz_1e21_V_per_m2": 0.178, "asymmetry": 0.14, "isotope": "25Mg", "quadrupole_coupling_size_MHz": 0.854, "highest_NQR_line_MHz": 0.255}, "Mg8": {"Vzz_1e21_V_per_m2": -0.169, "asymmetry": 0.63, "isotope": "25Mg", "quadrupole_coupling_size_MHz": 0.814, "highest_NQR_line_MHz": 0.229}, "Zn": {"Vzz_1e21_V_per_m2": 4.29, "asymmetry": 0.0, "isotope": "67Zn", "quadrupole_coupling_size_MHz": 12.6, "highest_NQR_line_MHz": 3.79}, "O1": {"Vzz_1e21_V_per_m2": 5.98, "asymmetry": 0.0, "isotope": "17O", "quadrupole_coupling_size_MHz": 3.7, "highest_NQR_line_MHz": 1.11}, "O2": {"Vzz_1e21_V_per_m2": -0.151, "asymmetry": 0.0, "isotope": "17O", "quadrupole_coupling_size_MHz": 0.093, "highest_NQR_line_MHz": 0.028}, "O3": {"Vzz_1e21_V_per_m2": -0.121, "asymmetry": 0.88, "isotope": "17O", "quadrupole_coupling_size_MHz": 0.075, "highest_NQR_line_MHz": 0.02}, "O4": {"Vzz_1e21_V_per_m2": 1.54, "asymmetry": 0.18, "isotope": "17O", "quadrupole_coupling_size_MHz": 0.952, "highest_NQR_line_MHz": 0.284}, "O5": {"Vzz_1e21_V_per_m2": 2.32, "asymmetry": 0.15, "isotope": "17O", "quadrupole_coupling_size_MHz": 1.44, "highest_NQR_line_MHz": 0.429}, "O6": {"Vzz_1e21_V_per_m2": 0.122, "asymmetry": 0.85, "isotope": "17O", "quadrupole_coupling_size_MHz": 0.076, "highest_NQR_line_MHz": 0.021}, "O7": {"Vzz_1e21_V_per_m2": -0.111, "asymmetry": 0.77, "isotope": "17O", "quadrupole_coupling_size_MHz": 0.069, "highest_NQR_line_MHz": 0.019}, "O8": {"Vzz_1e21_V_per_m2": 0.108, "asymmetry": 0.63, "isotope": "17O", "quadrupole_coupling_size_MHz": 0.067, "highest_NQR_line_MHz": 0.019}}}, "structure": {"cell": {"a": 8.428, "c": 8.389}, "sites": [["Cu", "1a", 0, 0, 0], ["Mg", "1c", 0.5, 0.5, 0], ["Mg", "1d", 0.5, 0.5, 0.5], ["Mg", "2e", 0, 0.5, 0.5], ["Mg", "2f", 0, 0.5, 0], ["Mg", "4j", 0.2495, 0.2495, 0], ["Mg", "4k", 0.2498, 0.2498, 0.5], ["Mg", "8s", 0.2504, 0, 0.248], ["Mg", "8t", 0.25, 0.5, 0.2498], ["Zn", "1b", 0, 0, 0.5], ["O", "2g", 0, 0, 0.2396], ["O", "2h", 0.5, 0.5, 0.2505], ["O", "4i", 0, 0.5, 0.2514], ["O", "4l", 0.2573, 0, 0], ["O", "4m", 0.2499, 0, 0.5], ["O", "4n", 0.2508, 0.5, 0], ["O", "4o", 0.2498, 0.5, 0.5], ["O", "8r", 0.2494, 0.2494, 0.2502]], "relaxed_in": "r²SCAN+U (U = 3 eV on Cu)", "starting_structure": "a calculated one from the Materials Project"}, "ground_state": {"method": "r²SCAN+U", "program": "dft", "energy_above_hull_meV_per_atom": 9, "magnetic_order": "ferromagnetic", "kind_of_order_is_decided_in_this_method": false}, "notes_on_the_results": {"notes": ["By Löwdin's projections, Cu's d orbitals hold 9.30 electrons, and dxy + dx²−y² − (dxz + dyz)/2 − dz² is +0.68, with z along the axis of Vzz. These counts move charge from anions to cations, so they compare only between sites with like neighbours, and to about 0.03 electron. A positive imbalance makes Vzz more positive, but uneven p orbitals, which aren't counted, often outweigh it.", "Where the asymmetry is near 1, Vzz's sign and axis say little.", "The remaining notes are on the crystal's structure and ground state.", "The magnetic order is undecided, since the lowest states are too close to rank with confidence. The spins lie 8.4 Å or more apart and hardly couple, so they would be paramagnetic at all but the lowest temperatures.", "The gap depends on the order: in r²SCAN+U and on the same k-points, another state, with opposed spins and no net moment, has a gap that is 0.06 eV wider.", "The electrons with a U may settle in several states, and this is the lowest that a search found in this cell."]}, "run_times": {"this_property": ["r²SCAN+U single point with electric field gradients (64 atoms, 150 k-points, spin-polarised): 2.5 min on 16 vCPUs (Intel Xeon).", "r²SCAN+U single point (64 atoms, 150 k-points, spin-polarised): 4.2 min on 16 vCPUs (Intel Xeon).", "Together these used 1.8 vCPU-hours."]}}